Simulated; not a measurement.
{"formula": "BiIn3S4", "space_group": "Cc", "property": "self-trapping of a carrier as a small polaron", "of": {"carrier": "electron"}, "method": {"name": "r²SCAN+rVV10 supercell at one k-point, searched from several distortions in PBEsol, with the carrier's self-interaction avoided by taking its energy from an orbital of the distorted, neutral cell and its forces from a run with a twentieth of it", "program": "VASP 6.6.1, with our DFT code for the permittivities", "known_error": "In 34 cases in oxides and halides, of which only three were free holes, it agreed with measurement on whether a carrier traps itself."}, "notes": ["A starting distortion around a single atom was calculated for In and Bi, and for no other element.", "Only a few of the crystal's bonds and sites were distorted, so a trap elsewhere isn't ruled out.", "The values leave out spin–orbit coupling.", "The remaining notes are on the crystal's structure and ground state.", "With spin–orbit coupling a gap in r²SCAN+rVV10 is usually too narrow, so it needn't be nearer the real one than the gap without."], "caution": "The crystal's structure or ground state is in some doubt; see the notes after the results.", "structure": {"cell": {"a": 13.401, "b": 7.148, "c": 8.696, "beta": 102.54}, "sites": [["Bi", "4a", 0, 0.0901, 0], ["In", "4a", 0.0297, 0.3911, 0.7802], ["In", "4a", 0.278, 0.0822, 0.6333], ["In", "4a", 0.3022, 0.3843, 0.287], ["S", "4a", 0.1734, 0.3974, 0.6315], ["S", "4a", 0.1995, 0.0974, 0.3321], ["S", "4a", 0.3701, 0.2204, 0.0705], ["S", "4a", 0.453, 0.2276, 0.7365]], "relaxed_in": "r²SCAN+rVV10", "starting_structure": "a calculated one from the Alexandria database"}, "values": {"trapping_energy_eV": 0.0}, "ground_state": {"method": "r²SCAN+rVV10", "program": "our DFT code", "energy_above_hull_meV_per_atom": 118, "magnetic_order": "none"}, "notes_on_the_results": {"notes": ["The supercell has 48 atoms, and its images lie 10.4 Å apart. In that cell, at one mean-value k-point, away from Γ, VASP relaxed six starting distortions with PBEsol, in which none bound the electron, and then the likeliest of them with r²SCAN+rVV10. In r²SCAN+rVV10, at that k-point, the undistorted cell's lowest empty orbital is 37% on In, 34% on S and 29% on Bi, counting only what lies within spheres about the atoms, which would miss much of it if it is s-like.", "No self-trapped electron was found. From the likeliest starting structure it spread too far to count as localised in both functionals, even when the forces that it exerts on the atoms were artificially increased. So the trapping energy is given as 0. A large polaron, wider than the cell, isn't ruled out.", "The remaining notes are on the crystal's structure and ground state.", "Spin–orbit coupling narrows the gap in r²SCAN+rVV10 little, if at all. In our tests on such compounds of Pb, Bi or Po, that gap was typically 20 to 30% narrower than HSE06's, which may itself be too wide."]}, "run_times": {"this_property": ["Our DFT code, r²SCAN single point, 2 runs (16 atoms): 21 s (30 k-points) and 37 s (120 k-points) on 4 vCPUs (Intel Xeon).", "Our DFT code, r²SCAN single point with band energies, 2 runs (16 atoms, 72 k-points): 43 s (bands at 105 k-points) and 47 s (bands at 22 k-points) on 4 vCPUs.", "Our DFT code, r²SCAN DFPT Γ-point phonons, permittivity and Born charges with their ground state (16 atoms, 72 k-points, 180-point k-mesh for the density and further k-points of its own for the field's response): 5.4 min on 16 vCPUs (Intel Xeon)."]}}